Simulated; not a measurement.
{"formula": "CdInAsS", "space_group": "R3m", "property": "point defect", "of": {"defect": "Sn on In's site"}, "method": {"name": "HSE06 supercell at one k-point, with the atoms held where r²SCAN+rVV10 left them after a search in PBEsol, and corrected for its size", "program": "VASP 6.6.1, with our DFT code for the band gap and the permittivities, and pydefect 0.10.1 for the correction"}, "notes": ["Charges from +1 to −1 were calculated, in a supercell of 48 atoms whose images lie 11.2 Å apart. There, at one mean-value k-point, away from Γ, VASP relaxed eleven defect structures with PBEsol, and then, with r²SCAN+rVV10, the best at each charge that the defect held. A relaxation stops, often at its first step in the second functional, once it is predicted to gain under 4 meV more in the first or 8 meV in the second, and that gain is counted. One that runs out of steps may have up to 50 meV left. The size correction (after Kumagai and Oba) uses a static permittivity of 11.4 to 12.4 by axis.", "Only the nearest neighbours are listed, so longer bonds may be left out.", "A shallow level's depth isn't the hybrid's own, since the model takes its mass and permittivity from the study in r²SCAN."], "caution": "Some of these results are doubtful; see the notes after them.", "values": {"host_band_gap_eV": 0.91, "stable_charges": [1, 0], "transition_levels": [{"charges": "+1/0", "above_valence_band_eV": 0.91, "below_conduction_band_eV": 0.0, "kind": "shallow donor"}]}, "structure": {"cell": {"a": 4.232, "c": 20.628}, "sites": [["Cd", "3a", 0, 0, 0], ["In", "3a", 0, 0, 0.4981], ["As", "3a", 0, 0, 0.8733], ["S", "3a", 0, 0, 0.3753]], "relaxed_in": "r²SCAN+rVV10", "starting_structure": "a calculated one, made by putting other elements into a structure from the Materials Project or the Crystallography Open Database and relaxing it with the learned potential PET-OMat"}, "ground_state": {"method": "r²SCAN+rVV10", "program": "our DFT code", "energy_above_hull_meV_per_atom": 20, "magnetic_order": "none"}, "notes_on_the_results": {"notes": ["VASP then ran HSE06 on two of the defect's structures and on the perfect cell, with the atoms held. Those are the states that were stable in r²SCAN or might become so, and the hybrid hasn't tested any other charge. The valence-band top is the perfect cell's highest level, moved by r²SCAN's step from its k-point to the true top, and the gap of 0.9 eV is HSE06's by our DFT code.", "As the Fermi level rises through the gap, the defect's charge goes from +1 to 0. (+1/0) is shallow: no deeper state of its electron was found, and a hydrogen-like model with a calculated band mass of 0.089 free-electron masses binds it by under 0.01 eV. No negative state was found to be stable in the gap.", "Counting from the valence-band top, the study from r²SCAN+rVV10's energies, in the same gap, has (+1/0) shallow, under 0.01 eV from the conduction-band bottom by a hydrogen-like model.", "At a charge of +1, it has 1 S at 2.49 Å and 3 As at 2.58 Å, where In had 1 S at 2.53 Å and 3 As at 2.59 Å.", "In HSE06 some of the charge is in a band at a charge of 0, so that state is left out.", "At a charge of −1 the extra electrons spread widely from each of the search's usual starting structures that settled in PBEsol, whose conduction band lies too low. So four distorted starting structures were relaxed again at a k-point where that band lies 0.61 eV higher. The lowest structure that kept those electrons localised was relaxed in r²SCAN+rVV10 at the usual k-point, and kept them there too.", "These further numbers aren't settled. A state at a charge of 0 isn't counted, since some of the charge is in a band. If it is counted, then by HSE06's own states, at +1 and 0, (+1/0) lies 0.75 eV inside the conduction band. The energy of so spread an electron depends on the cell. At its one k-point, the perfect crystal's lowest empty level lies 1.08 eV above the conduction-band bottom, and the electron gains up to 0.10 eV by exchange with itself.", "The remaining notes are on the crystal's structure and ground state.", "At its size, the gap in r²SCAN+rVV10 is typically 20 to 40% too narrow, by our tests, and can be under half the real one."], "on_the_method": {"known_error": "Twenty donors' levels were 0.13 eV from measured ones on average, but the eight deeper than 0.1 eV were 0.3 off and the worst 1.2."}}, "run_times": {"this_property": ["Our DFT code, r²SCAN single point, 2 runs (4 atoms): 3 s (108 k-points) and 4 s (392 k-points) on 4 vCPUs.", "Our DFT code, r²SCAN single point with band energies, 4 runs (4 atoms, 242 k-points): from 5 s (bands at 19 k-points) to 9 s (bands at 150 k-points) on 4 vCPUs (Intel Xeon), summing to 28 s.", "Our DFT code, HSE06 single point with band energies (4 atoms, 196 k-points, bands at 1 k-point): 35 s on 16 vCPUs (AMD EPYC).", "Our DFT code, r²SCAN single point with band energies (4 atoms, 196 k-points, bands at 4 k-points): 7 s on 4 vCPUs (AMD EPYC).", "Our DFT code, r²SCAN DFPT Γ-point phonons, permittivity and Born charges with their ground state (4 atoms, 392 k-points, further k-points of its own for the field's response): 40 s on 16 vCPUs (AMD EPYC).", "pydefect, finite-size charge corrections, 12 runs: 2 to 3 s each on 4 vCPUs (AMD EPYC), summing to 26 s.", "Its runs, timed or not, include those on the perfect crystal, and the semilocal search for the defect's structures."]}}